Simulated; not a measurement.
{"formula": "Cs3CoF5", "space_group": "I4/mcm", "property": "band gap", "method": {"name": "HSE06, without phonons or spin–orbit coupling", "program": "dft", "known_error": "In our tests on 44 magnetic insulators of 3d metals, HSE06 missed the measured gap, mostly an edge of absorption, by 0.7 eV on average, and was usually too wide."}, "notes": ["The least direct gap is taken within one spin.", "Excitations within a partly filled d shell can absorb light far below this gap.", "The remaining notes are on the crystal's structure and ground state.", "r²SCAN+U can choose the wrong magnetic order, or give one to a crystal that really has none."], "caution": "The crystal's structure or ground state is in some doubt; see the notes after the results.", "values": {"band_gap_eV": 5.15, "gap_type": "between opposite spins", "valence_top_at": "Γ", "conduction_bottom_at": "Γ", "least_direct_gap_eV": 5.33, "least_direct_gap_at": "Γ", "sizes_of_the_largest_moments_within_atomic_spheres_μB": {"Co": 2.52}}, "structure": {"cell": {"a": 7.948, "c": 12.728}, "sites": [["Cs", "4a", 0, 0, 0.25], ["Cs", "8h", 0.1756, 0.6756, 0], ["Co", "4b", 0, 0.5, 0.25], ["F", "4c", 0, 0, 0], ["F", "16l", 0.1356, 0.6356, 0.3411]], "relaxed_in": "r²SCAN+U (U = 2.3 eV on Co)", "starting_structure": "a calculated one from the Alexandria database"}, "ground_state": {"method": "r²SCAN+U", "program": "dft", "energy_above_hull_meV_per_atom": 37, "band_gap_eV": 4.31, "magnetic_order": "ferromagnetic", "kind_of_order_is_decided_in_this_method": false}, "notes_on_the_results": {"notes": ["The valence top is in the minority spin, and the conduction bottom in the other.", "The remaining notes are on the crystal's structure and ground state.", "The magnetic order is undecided, since the lowest states are too close to rank with confidence.", "The gap depends on the order: in r²SCAN+U and on the same k-points, another state, with opposed spins and no net moment, has a gap that is 0.10 eV wider."]}, "run_times": {"this_property": ["HSE06 single point with band energies (18 atoms, 16 k-points, bands at 3 k-points, spin-polarised): 71 s on 16 vCPUs (Intel Xeon)."]}}